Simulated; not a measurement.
{"series": "added O (1/6 for each (1×1) cell), on bare (110) faces of the class: compound semiconductor", "what_changes": "the material, and with it the slab's cell and thickness", "about": "These values are gathered from the members' own records, and the series may have further members that aren't given here. A pair of members is compared in the methods that have both. The methods disagree on it if two put it in opposite orders, each by more than any stated margin, and it's otherwise too close to tell if one is within that margin. Signs are counted likewise. A percentage is null where the mean size is within the margin. Agreement between methods doesn't show that they're right.", "quantities": [{"quantity": "the mean energy of 1/2 O₂(g) → O(surface), in eV", "methods_and_checks": ["r²SCAN+rVV10, on the lowest structures that a search on learned potentials and DFT's relaxations found. A mean or a change counts from the starting surface. RPBE, rev-vdW-DF2 and HSE06 are single points on the r²SCAN+rVV10 structures and lattice, and of those only rev-vdW-DF2 has dispersion. The cell keeps the untreated lattice, so a modified layer can be strained. Energies have no zero-point, thermal or spin–orbit terms, and none is a barrier. Against measurements, r²SCAN+rVV10 overbound atoms on metals by a mean 12% of their bonds (28% for halogens), where RPBE erred by 5%, and its shifts of levels were off by 38%. Both missed our marks. No binding energy was checked on a semiconductor."], "members": [{"member": "bare GaAs(110), at 0.7 per nm²", "note": "Back bonds broken in the cell: 1. Added atoms that lie beneath a neighbour: 0. Atoms other than H, N, O, S and halogens that lie over 1.2 Å from the starting places that they best match: 1 As (up to 3.2 Å). New bonds among the surface's own atoms: 1 As–As.", "r²SCAN+rVV10": -1.73, "RPBE": -1.7, "rev-vdW-DF2": -2.0, "HSE06": -1.5}, {"member": "bare InP(110), at 0.7 per nm²", "note": "The added atoms lie on the surface, and break none of its back bonds. Its own record lists a doubt.", "r²SCAN+rVV10": -1.71, "RPBE": -1.56, "rev-vdW-DF2": -1.79, "HSE06": -1.54}], "agreement": {"margin": 0.03, "all methods": {"on_each_member's_sign": {"agree": 2, "disagree": 0}, "on_each_pair's_order": {"agree": 0, "disagree": 1}}, "RPBE against r²SCAN+rVV10": {"on_each_member's_sign": {"agree": 2, "disagree": 0}, "on_each_pair's_order": {"agree": 0, "disagree": 0, "too_close_to_tell": 1}, "mean_difference": 0.09, "mean_absolute_difference_as_percent_of_the_mean_size": 5.2, "mean_absolute_difference_in_changes_between_members_as_percent_of_their_mean_size": null}, "rev-vdW-DF2 against r²SCAN+rVV10": {"on_each_member's_sign": {"agree": 2, "disagree": 0}, "on_each_pair's_order": {"agree": 0, "disagree": 0, "too_close_to_tell": 1}, "mean_difference": -0.175, "mean_absolute_difference_as_percent_of_the_mean_size": 10.2, "mean_absolute_difference_in_changes_between_members_as_percent_of_their_mean_size": null}, "HSE06 against r²SCAN+rVV10": {"on_each_member's_sign": {"agree": 2, "disagree": 0}, "on_each_pair's_order": {"agree": 0, "disagree": 0, "too_close_to_tell": 1}, "mean_difference": 0.2, "mean_absolute_difference_as_percent_of_the_mean_size": 11.6, "mean_absolute_difference_in_changes_between_members_as_percent_of_their_mean_size": null}}}, {"quantity": "the rise of the vacuum level over the slab's inside, in eV", "methods_and_checks": [{"for": ["bare GaAs(110), at 0.7 per nm²"], "about": "r²SCAN+rVV10, on the lowest structures that a search on learned potentials and DFT's relaxations found. A mean or a change counts from the starting surface. RPBE, rev-vdW-DF2 and HSE06 are single points on the r²SCAN+rVV10 structures and lattice, and of those only rev-vdW-DF2 has dispersion. The cell keeps the untreated lattice, so a modified layer can be strained. Energies have no zero-point, thermal or spin–orbit terms, and none is a barrier. Against measurements, r²SCAN+rVV10 overbound atoms on metals by a mean 12% of their bonds (28% for halogens), where RPBE erred by 5%, and its shifts of levels were off by 38%. Both missed our marks. No binding energy was checked on a semiconductor. A rebuilt layer's shift of levels depends on the structure that its search ended in, which all the methods share. In 76 such layers a second search moved it by a mean 22% (0.24 eV) in r²SCAN+rVV10, and by up to 2 eV, with a change of sign. It moved 78 plain overlayers' shifts by a mean 4%, and seven of those by 0.05 to 0.5 eV."}, {"for": ["bare InP(110), at 0.7 per nm²"], "about": "r²SCAN+rVV10, on the lowest structures that a search on learned potentials and DFT's relaxations found. A mean or a change counts from the starting surface. RPBE, rev-vdW-DF2 and HSE06 are single points on the r²SCAN+rVV10 structures and lattice, and of those only rev-vdW-DF2 has dispersion. The cell keeps the untreated lattice, so a modified layer can be strained. Energies have no zero-point, thermal or spin–orbit terms, and none is a barrier. Against measurements, r²SCAN+rVV10 overbound atoms on metals by a mean 12% of their bonds (28% for halogens), where RPBE erred by 5%, and its shifts of levels were off by 38%. Both missed our marks. No binding energy was checked on a semiconductor."}], "members": [{"member": "bare GaAs(110), at 0.7 per nm²", "r²SCAN+rVV10": -0.03, "RPBE": -0.02, "rev-vdW-DF2": -0.03, "HSE06": -0.03}, {"member": "bare InP(110), at 0.7 per nm²", "note": "Its own record lists a doubt.", "r²SCAN+rVV10": 0.25, "RPBE": 0.24, "rev-vdW-DF2": 0.25, "HSE06": 0.27}], "agreement": {"margin": 0.03, "all methods": {"on_each_member's_sign": {"agree": 1, "disagree": 0, "too_close_to_tell": 1}, "on_each_pair's_order": {"agree": 1, "disagree": 0}}, "RPBE against r²SCAN+rVV10": {"on_each_member's_sign": {"agree": 1, "disagree": 0, "too_close_to_tell": 1}, "on_each_pair's_order": {"agree": 1, "disagree": 0}, "mean_difference": 0.0, "mean_absolute_difference_as_percent_of_the_mean_size": 7.1, "mean_absolute_difference_in_changes_between_members_as_percent_of_their_mean_size": 7.1}, "rev-vdW-DF2 against r²SCAN+rVV10": {"on_each_member's_sign": {"agree": 1, "disagree": 0, "too_close_to_tell": 1}, "on_each_pair's_order": {"agree": 1, "disagree": 0}, "mean_difference": 0.0, "mean_absolute_difference_as_percent_of_the_mean_size": 0.0, "mean_absolute_difference_in_changes_between_members_as_percent_of_their_mean_size": 0.0}, "HSE06 against r²SCAN+rVV10": {"on_each_member's_sign": {"agree": 1, "disagree": 0, "too_close_to_tell": 1}, "on_each_pair's_order": {"agree": 1, "disagree": 0}, "mean_difference": 0.01, "mean_absolute_difference_as_percent_of_the_mean_size": 7.1, "mean_absolute_difference_in_changes_between_members_as_percent_of_their_mean_size": 7.1}}}]}